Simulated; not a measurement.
{"formula": "Sc2Rh4GaAl", "space_group": "P4/mmm", "property": "plasma frequency and Fermi velocity", "method": {"name": "r²SCAN", "program": "The DFT code and BoltzTraP2 26.3.1", "known_error": "In our tests on 28 metals, its plasma frequencies missed the measured ones by 13% in the median and were mostly too high, most of all in the magnets Fe and FeSn, at 1.7 and 2.6 times the measured."}, "notes": ["BoltzTraP2 interpolated the bands from 2696 irreducible k-points. The sums over the Fermi surface are at 300 K, without spin–orbit coupling. The plasma frequency is Drude's, unscreened. All electrons are taken to have one mean free path λ, which isn't calculated. Correlations that make electrons heavier are left out."], "values": {"plasma_frequency_eV": 2.84, "rms_fermi_velocity_1e5_m_per_s": 6.18, "resistivity_times_mean_free_path_1e-16_ohm_m2": 39.6, "lowest_plasma_frequency_eV": 2.8, "highest_plasma_frequency_eV": 2.91, "resistivity_times_mean_free_path_along_best_axis_1e-16_ohm_m2": 37.6, "resistivity_times_mean_free_path_along_worst_axis_1e-16_ohm_m2": 40.7}, "structure": {"cell": {"a": 4.372, "c": 6.185}, "sites": [["Sc", "1a", 0, 0, 0], ["Sc", "1d", 0.5, 0.5, 0.5], ["Rh", "4i", 0, 0.5, 0.2482], ["Ga", "1b", 0, 0, 0.5], ["Al", "1c", 0.5, 0.5, 0]], "relaxed_in": "r²SCAN", "starting_structure": "a calculated one from the Open Quantum Materials Database"}, "ground_state": {"method": "r²SCAN", "program": "dft", "energy_above_hull_meV_per_atom": 0, "magnetic_order": "none"}, "notes_on_the_results": {"notes": ["The plasma frequency is 2.80 eV in the ab plane and 2.91 along c, with a root mean square of 2.84. On their own k-mesh, these sums have 0.12 states per eV and atom at the Fermi level.", "The resistivity times λ is 40.7 × 10⁻¹⁶ Ω m² in the ab plane and 37.6 along c, with a harmonic mean of 39.6."]}, "run_times": {"this_property": ["r²SCAN single point with band energies, 2 runs (8 atoms, 392 k-points): 12 s (bands at 168 k-points) and 15 s (bands at 75 k-points) on 4 vCPUs (AMD EPYC).", "r²SCAN single point with band energies, 8 runs (8 atoms, 392 k-points): from 9 s (bands at 320 k-points) to 20 s (bands at 1,348 k-points) on 16 vCPUs (AMD EPYC), summing to 1.9 min.", "BoltzTraP2, band interpolation and Boltzmann transport, 5 runs (8 atoms, 7 bands): from 6 s (75 irreducible k-points) to 65 s (2,696 irreducible k-points) on 4 vCPUs (Intel Xeon), summing to 1.9 min.", "Together these used 40 vCPU-minutes."]}}